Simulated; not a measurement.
{"material": "Al₀.₉₃₇₅Ga₀.₀₆₂₅N/Al₀.₇₅Ga₀.₂₅N on GaN(0001)", "family": "junctions of wurtzite nitrides and oxides", "design": {"substrate": "GaN", "face": "0001", "first": "Al0.9375Ga0.0625N", "second": "Al0.75Ga0.25N"}, "junction": "Al₀.₉₃₇₅Ga₀.₀₆₂₅N/Al₀.₇₅Ga₀.₂₅N on GaN(0001)", "substrate": "GaN", "face": "0001", "method": "VASP. Each layer is strained to the substrate's lattice and relaxed in r²SCAN+rVV10. Its band edges are HSE06's, plus the shift that spin–orbit coupling gives the valence edge in r²SCAN. A superlattice of the two, relaxed in r²SCAN, lines them up. An alloy's conduction edge is the centre of its lowest unfolded valley.", "check_against_measurements": {"summary": "Against ten measured wurtzite junctions, all with GaN or ZnO as one side, changes in the barrier for holes were worse than predicting none. That comes from ScAlN on GaN, which missed a second-hand value (Jin et al., 2020, as quoted by Lonergan et al., 2026) by 0.79 eV. Our DFT code gives the same barrier within 0.01, and the cause is unchecked. Scandium was left out of these rules after that was seen. The other nine missed by 0.07 on average, where their measured barriers average only 0.11 and none is over 0.25, so they miss the bar too. Of four barriers for electrons, two came out at about half the measured value, and one at over twice it. Larger barriers are unchecked, and the gaps weren't scored.", "properties": {"barrier for electrons": {"bar": "missed, with only four measured junctions against the six needed, which were 0.18 eV off on barriers that average 0.33", "least_change_taken_as_resolved": "0.35 eV"}, "barrier for holes": {"bar": "missed, with an error in a change of 0.25 eV, or 0.09 without one junction with scandium, where predicting no change has 0.17 and the bar is half of that", "least_change_taken_as_resolved": "0.35 eV"}}, "failed": {"barrier for holes, counting one junction with scandium, which was then left out of the family": "an error in a change of 0.25 eV, against a bar of 0.09 and 0.17 for predicting no change"}}, "limits": "The atoms are at rest and the interfaces abrupt. Each layer is taken as coherent and uniform, whether or not it could be grown so. This method's gaps are mostly too small, by up to about 0.3 eV in cubic III–V compounds, 0.5 in cubic II–VI ones and 0.9 in ZnO, so it can close a narrow gap that is really open. On this polar face the layers' polarisation gives them fields. The barriers are the steps at the interfaces, without those. An alloy's small cell can split its top valence bands without any strain, which lifts its valence edge. The small cell also mixes the valleys, so the conduction edge can lie 0.3 eV above the cell's lowest level, and is then uncertain by about 0.1. The line-up is the mean over two cuts of the alloy's cell, of which the first is shown.", "definition": "A barrier is the step in energy that a carrier meets in passing from the first layer into the second, as the mean of the superlattice's two interfaces. For electrons it is the second layer's conduction edge less the first's, and for holes the first layer's valence edge less the second's.", "barriers_eV": {"HSE06": {"electrons": -0.323, "holes": -0.063}, "HSE06 with spin–orbit coupling": {"electrons": -0.323, "holes": -0.063}}, "alignment_as_calculated": "of type I, with both carriers in the second layer, though its smaller barrier is near enough to zero for the method's error to change the type", "fields_along_0001_in_the_superlattices_layers_MV_per_cm": [1.4, -1.9], "first_layer": {"material": "Al0.9375Ga0.0625N", "cell": "one special quasirandom structure of 32 atoms", "unstrained_a_by_Vegards_law_A": 3.107, "mean_strain_in_plane_percent": 2.41, "strain_along_growth_axis_percent": -1.36, "mean_tensile_stress_in_plane_GPa": 10.8, "mean_bond_lengths_A": {"Al–N": 1.912, "Ga–N": 1.963}, "band_gap_eV": {"HSE06": 4.93, "HSE06 with spin–orbit coupling": 4.93}, "HSE06_valleys_above_conduction_edge_eV": {"Γ": [0.0], "U": [1.12, 1.12, 1.12], "K": [1.41], "M": [1.65, 1.65, 1.65]}, "r2SCAN_splitting_of_top_two_valence_bands_by_strain_and_the_cells_low_symmetry_eV": 0.452, "structure_before_relaxing": {"cell_A": [[6.364, 0.0, 0.0], [-3.182, 5.511, 0.0], [0.0, 0.0, 9.824]], "symbols": ["Al", "N", "Al", "N", "Al", "N", "Al", "N", "Al", "N", "Al", "N", "Al", "N", "Al", "N", "Al", "N", "Al", "N", "Al", "N", "Al", "N", "Al", "N", "Al", "N", "Al", "N", "Ga", "N"], "positions_A": [[0.0, 1.837, 1.228], [0.0, 1.837, 3.07], [1.591, 0.919, 3.684], [1.591, 0.919, 0.614], [0.0, 1.837, 6.14], [0.0, 1.837, 7.982], [1.591, 0.919, 8.596], [1.591, 0.919, 5.526], [-1.591, 4.593, 1.228], [-1.591, 4.593, 3.07], [0.0, 3.674, 3.684], [0.0, 3.674, 0.614], [-1.591, 4.593, 6.14], [-1.591, 4.593, 7.982], [0.0, 3.674, 8.596], [0.0, 3.674, 5.526], [3.182, 1.837, 1.228], [3.182, 1.837, 3.07], [4.773, 0.919, 3.684], [4.773, 0.919, 0.614], [3.182, 1.837, 6.14], [3.182, 1.837, 7.982], [4.773, 0.919, 8.596], [4.773, 0.919, 5.526], [1.591, 4.593, 1.228], [1.591, 4.593, 3.07], [3.182, 3.674, 3.684], [3.182, 3.674, 0.614], [1.591, 4.593, 6.14], [1.591, 4.593, 7.982], [3.182, 3.674, 8.596], [3.182, 3.674, 5.526]]}, "structure_after_relaxing": {"cell_A": [[6.364, 0.0, 0.0], [-3.182, 5.511, 0.0], [0.0, 0.0, 9.831]], "symbols": ["Al", "N", "Al", "N", "Al", "N", "Al", "N", "Al", "N", "Al", "N", "Al", "N", "Al", "N", "Al", "N", "Al", "N", "Al", "N", "Al", "N", "Al", "N", "Al", "N", "Al", "N", "Ga", "N"], "positions_A": [[0.0, 1.837, 1.197], [0.0, 1.837, 3.101], [1.589, 0.92, 3.656], [1.591, 0.918, 0.647], [0.0, 1.837, 6.111], [0.0, 1.837, 8.022], [1.591, 0.919, 8.57], [1.588, 0.92, 5.556], [-1.586, 4.596, 1.208], [-1.588, 4.595, 3.11], [0.0, 3.672, 3.656], [0.0, 3.675, 0.647], [-1.589, 4.594, 6.1], [-1.556, 4.613, 8.0], [-0.0, 3.674, 8.57], [0.0, 3.671, 5.556], [3.182, 1.831, 1.208], [3.182, 1.833, 3.11], [4.775, 0.92, 3.656], [4.773, 0.918, 0.647], [3.182, 1.835, 6.1], [3.182, 1.796, 8.0], [4.773, 0.919, 8.57], [4.776, 0.92, 5.556], [1.586, 4.596, 1.208], [1.588, 4.595, 3.11], [3.182, 3.674, 3.651], [3.182, 3.674, 0.704], [1.589, 4.594, 6.1], [1.556, 4.613, 8.0], [3.182, 3.674, 8.572], [3.182, 3.674, 5.557]]}}, "second_layer": {"material": "Al0.75Ga0.25N", "cell": "one special quasirandom structure of 32 atoms", "unstrained_a_by_Vegards_law_A": 3.122, "mean_strain_in_plane_percent": 1.92, "strain_along_growth_axis_percent": -0.91, "mean_tensile_stress_in_plane_GPa": 8.8, "mean_bond_lengths_A": {"Al–N": 1.91, "Ga–N": 1.961}, "band_gap_eV": {"HSE06": 4.545, "HSE06 with spin–orbit coupling": 4.544}, "HSE06_valleys_above_conduction_edge_eV": {"Γ": [0.0], "U": [1.35, 1.35, 1.35], "K": [1.8], "M": [1.9, 1.92, 1.9]}, "r2SCAN_splitting_of_top_two_valence_bands_by_strain_and_the_cells_low_symmetry_eV": 0.31, "structure_before_relaxing": {"cell_A": [[6.364, 0.0, 0.0], [-3.182, 5.511, 0.0], [0.0, 0.0, 9.932]], "symbols": ["Al", "N", "Al", "N", "Al", "N", "Ga", "N", "Al", "N", "Ga", "N", "Al", "N", "Al", "N", "Al", "N", "Al", "N", "Al", "N", "Ga", "N", "Al", "N", "Al", "N", "Ga", "N", "Al", "N"], "positions_A": [[0.0, 1.837, 1.241], [0.0, 1.837, 3.104], [1.591, 0.919, 3.724], [1.591, 0.919, 0.621], [0.0, 1.837, 6.207], [0.0, 1.837, 8.07], [1.591, 0.919, 8.69], [1.591, 0.919, 5.587], [-1.591, 4.593, 1.241], [-1.591, 4.593, 3.104], [0.0, 3.674, 3.724], [0.0, 3.674, 0.621], [-1.591, 4.593, 6.207], [-1.591, 4.593, 8.07], [0.0, 3.674, 8.69], [0.0, 3.674, 5.587], [3.182, 1.837, 1.241], [3.182, 1.837, 3.104], [4.773, 0.919, 3.724], [4.773, 0.919, 0.621], [3.182, 1.837, 6.207], [3.182, 1.837, 8.07], [4.773, 0.919, 8.69], [4.773, 0.919, 5.587], [1.591, 4.593, 1.241], [1.591, 4.593, 3.104], [3.182, 3.674, 3.724], [3.182, 3.674, 0.621], [1.591, 4.593, 6.207], [1.591, 4.593, 8.07], [3.182, 3.674, 8.69], [3.182, 3.674, 5.587]]}, "structure_after_relaxing": {"cell_A": [[6.364, 0.0, 0.0], [-3.182, 5.511, 0.0], [0.0, 0.0, 9.955]], "symbols": ["Al", "N", "Al", "N", "Al", "N", "Ga", "N", "Al", "N", "Ga", "N", "Al", "N", "Al", "N", "Al", "N", "Al", "N", "Al", "N", "Ga", "N", "Al", "N", "Al", "N", "Ga", "N", "Al", "N"], "positions_A": [[0.001, 1.839, 1.231], [0.003, 1.797, 3.124], [1.591, 0.916, 3.706], [1.594, 0.921, 0.696], [0.0, 1.833, 6.184], [-0.001, 1.875, 8.082], [1.593, 0.921, 8.687], [1.591, 0.914, 5.62], [-1.593, 4.59, 1.22], [-1.627, 4.614, 3.115], [-0.002, 3.675, 3.7], [-0.003, 3.672, 0.652], [-1.596, 4.593, 6.197], [-1.594, 4.553, 8.104], [-0.006, 3.672, 8.695], [-0.035, 3.657, 5.651], [3.18, 1.842, 1.242], [3.179, 1.838, 3.145], [4.773, 0.919, 3.694], [4.77, 0.923, 0.706], [3.183, 1.839, 6.17], [3.182, 1.88, 8.071], [4.77, 0.928, 8.699], [4.774, 0.955, 5.598], [1.593, 4.588, 1.216], [1.626, 4.609, 3.118], [3.184, 3.674, 3.698], [3.185, 3.668, 0.65], [1.598, 4.593, 6.197], [1.593, 4.555, 8.16], [3.187, 3.671, 8.699], [3.219, 3.657, 5.595]]}}, "superlattice_before_relaxing": {"cell_A": [[6.364, 0.0, 0.0], [-3.182, 5.511, 0.0], [0.0, 0.0, 29.678]], "symbols": ["Al", "N", "Al", "N", "Al", "N", "Al", "N", "Al", "N", "Al", "N", "Al", "N", "Al", "N", "Al", "N", "Al", "N", "Al", "N", "Al", "N", "Al", "N", "Al", "N", "Al", "N", "Ga", "N", "Al", "N", "Al", "N", "Al", "N", "Al", "N", "Al", "N", "Al", "N", "Al", "N", "Al", "N", "Al", "N", "Al", "N", "Al", "N", "Ga", "N", "Al", "N", "Ga", "N", "Al", "N", "Al", "N", "Al", "N", "Al", "N", "Al", "N", "Ga", "N", "Al", "N", "Al", "N", "Ga", "N", "Al", "N", "Al", "N", "Al", "N", "Al", "N", "Ga", "N", "Al", "N", "Al", "N", "Al", "N", "Al", "N"], "positions_A": [[0.0, 1.837, 1.197], [0.0, 1.837, 3.101], [1.589, 0.92, 3.656], [1.591, 0.918, 0.647], [0.0, 1.837, 6.111], [0.0, 1.837, 8.022], [1.591, 0.919, 8.57], [1.588, 0.92, 5.556], [-1.586, 4.596, 1.208], [-1.588, 4.595, 3.11], [0.0, 3.672, 3.656], [0.0, 3.675, 0.647], [-1.589, 4.594, 6.1], [-1.556, 4.613, 8.0], [0.0, 3.674, 8.57], [0.0, 3.671, 5.556], [3.182, 1.831, 1.208], [3.182, 1.833, 3.11], [4.775, 0.92, 3.656], [4.773, 0.918, 0.647], [3.182, 1.835, 6.1], [3.182, 1.796, 8.0], [4.773, 0.919, 8.57], [4.776, 0.92, 5.556], [1.586, 4.596, 1.208], [1.588, 4.595, 3.11], [3.182, 3.674, 3.651], [3.182, 3.674, 0.704], [1.589, 4.594, 6.1], [1.556, 4.613, 8.0], [3.182, 3.674, 8.572], [3.182, 3.674, 5.557], [0.0, 1.837, 11.028], [0.0, 1.837, 12.932], [1.589, 0.92, 13.486], [1.591, 0.918, 10.478], [-1.586, 4.596, 11.039], [-1.588, 4.595, 12.941], [0.0, 3.672, 13.486], [0.0, 3.675, 10.478], [3.182, 1.831, 11.039], [3.182, 1.833, 12.941], [4.775, 0.92, 13.486], [4.773, 0.918, 10.478], [1.586, 4.596, 11.039], [1.588, 4.595, 12.941], [3.182, 3.674, 13.481], [3.182, 3.674, 10.535], [0.001, 1.839, 15.977], [0.003, 1.797, 17.87], [1.591, 0.916, 18.452], [1.594, 0.921, 15.442], [0.0, 1.833, 20.93], [-0.001, 1.875, 22.827], [1.593, 0.921, 23.433], [1.591, 0.914, 20.366], [-1.593, 4.59, 15.966], [-1.627, 4.614, 17.861], [-0.002, 3.675, 18.446], [-0.003, 3.672, 15.398], [-1.596, 4.593, 20.942], [-1.594, 4.553, 22.85], [-0.006, 3.672, 23.441], [-0.035, 3.657, 20.397], [3.18, 1.842, 15.988], [3.179, 1.838, 17.891], [4.773, 0.919, 18.44], [4.77, 0.923, 15.452], [3.183, 1.839, 20.916], [3.182, 1.88, 22.816], [4.77, 0.928, 23.445], [4.774, 0.955, 20.344], [1.593, 4.588, 15.962], [1.626, 4.609, 17.864], [3.184, 3.674, 18.444], [3.185, 3.668, 15.396], [1.598, 4.593, 20.943], [1.593, 4.555, 22.905], [3.187, 3.671, 23.445], [3.219, 3.657, 20.341], [0.001, 1.839, 25.932], [0.003, 1.797, 27.825], [1.591, 0.916, 28.407], [1.594, 0.921, 25.396], [-1.593, 4.59, 25.92], [-1.627, 4.614, 27.816], [-0.002, 3.675, 28.401], [-0.003, 3.672, 25.353], [3.18, 1.842, 25.942], [3.179, 1.838, 27.845], [4.773, 0.919, 28.395], [4.77, 0.923, 25.406], [1.593, 4.588, 25.916], [1.626, 4.609, 27.818], [3.184, 3.674, 28.399], [3.185, 3.668, 25.351]]}, "superlattice_after_relaxing": {"cell_A": [[6.364, 0.0, 0.0], [-3.182, 5.511, 0.0], [0.0, 0.0, 29.678]], "symbols": ["Al", "N", "Al", "N", "Al", "N", "Al", "N", "Al", "N", "Al", "N", "Al", "N", "Al", "N", "Al", "N", "Al", "N", "Al", "N", "Al", "N", "Al", "N", "Al", "N", "Al", "N", "Ga", "N", "Al", "N", "Al", "N", "Al", "N", "Al", "N", "Al", "N", "Al", "N", "Al", "N", "Al", "N", "Al", "N", "Al", "N", "Al", "N", "Ga", "N", "Al", "N", "Ga", "N", "Al", "N", "Al", "N", "Al", "N", "Al", "N", "Al", "N", "Ga", "N", "Al", "N", "Al", "N", "Ga", "N", "Al", "N", "Al", "N", "Al", "N", "Al", "N", "Ga", "N", "Al", "N", "Al", "N", "Al", "N", "Al", "N"], "positions_A": [[-0.0, 1.829, 1.199], [-0.0, 1.833, 3.097], [1.59, 0.919, 3.652], [1.59, 0.917, 0.632], [-0.0, 1.837, 6.112], [-0.0, 1.837, 8.022], [1.59, 0.918, 8.578], [1.59, 0.92, 5.552], [-1.598, 4.596, 1.202], [-1.595, 4.594, 3.103], [-0.0, 3.672, 3.646], [-0.0, 3.675, 0.692], [-1.588, 4.594, 6.103], [-1.555, 4.613, 8.003], [-0.0, 3.674, 8.579], [-0.0, 3.671, 5.549], [3.182, 1.837, 1.188], [3.182, 1.837, 3.094], [4.773, 0.919, 3.653], [4.773, 0.917, 0.63], [3.182, 1.834, 6.106], [3.182, 1.796, 8.005], [4.774, 0.918, 8.578], [4.774, 0.92, 5.552], [1.597, 4.596, 1.202], [1.594, 4.594, 3.103], [3.182, 3.673, 3.655], [3.182, 3.675, 0.634], [1.588, 4.594, 6.103], [1.555, 4.613, 8.003], [3.182, 3.675, 8.582], [3.182, 3.673, 5.559], [-0.0, 1.837, 11.044], [-0.0, 1.837, 12.949], [1.592, 0.92, 13.506], [1.591, 0.918, 10.486], [-1.585, 4.596, 11.055], [-1.587, 4.595, 12.956], [0.0, 3.674, 13.511], [0.0, 3.674, 10.487], [3.182, 1.83, 11.052], [3.182, 1.833, 12.952], [4.772, 0.919, 13.507], [4.773, 0.918, 10.486], [1.585, 4.596, 11.055], [1.587, 4.595, 12.956], [3.182, 3.673, 13.501], [3.182, 3.674, 10.545], [0.001, 1.833, 15.961], [0.002, 1.794, 17.861], [1.592, 0.917, 18.443], [1.593, 0.921, 15.404], [0.001, 1.833, 20.925], [0.0, 1.876, 22.828], [1.593, 0.921, 23.434], [1.591, 0.916, 20.361], [-1.594, 4.596, 15.956], [-1.627, 4.616, 17.854], [-0.003, 3.675, 18.434], [0.001, 3.673, 15.413], [-1.596, 4.594, 20.935], [-1.594, 4.554, 22.848], [-0.007, 3.672, 23.44], [-0.034, 3.657, 20.393], [3.181, 1.837, 15.966], [3.18, 1.836, 17.878], [4.773, 0.921, 18.435], [4.772, 0.92, 15.408], [3.182, 1.84, 20.912], [3.181, 1.88, 22.817], [4.77, 0.928, 23.443], [4.774, 0.957, 20.343], [1.595, 4.595, 15.96], [1.627, 4.614, 17.862], [3.185, 3.673, 18.431], [3.182, 3.672, 15.403], [1.598, 4.593, 20.938], [1.593, 4.554, 22.908], [3.188, 3.671, 23.442], [3.219, 3.657, 20.335], [-0.0, 1.84, 25.935], [0.001, 1.799, 27.832], [1.591, 0.918, 28.403], [1.594, 0.921, 25.405], [-1.594, 4.589, 25.923], [-1.627, 4.61, 27.825], [0.001, 3.676, 28.41], [-0.004, 3.672, 25.357], [3.182, 1.843, 25.944], [3.181, 1.84, 27.852], [4.773, 0.917, 28.4], [4.77, 0.924, 25.41], [1.593, 4.588, 25.915], [1.627, 4.61, 27.821], [3.181, 3.674, 28.405], [3.185, 3.669, 25.353]]}, "run_times": ["r²SCAN+rVV10 relaxation of a strained layer in VASP, 2 runs (32 atoms): 912 to 1,405 s each on 16 vCPUs (AMD EPYC).", "r²SCAN and HSE06 levels of a strained layer in VASP, 2 runs (32 atoms): 919 to 1,510 s each on 16 vCPUs (AMD EPYC).", "r²SCAN levels of a strained layer, without and with spin–orbit coupling, in VASP, 2 runs (32 atoms): 370 to 894 s each on 16 vCPUs (AMD EPYC, Intel Xeon).", "r²SCAN relaxation of the superlattice in VASP, 2 runs (96 atoms): 472 to 802 s each on 60 vCPUs (Intel Xeon)."]}